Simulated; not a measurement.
{"series": "Quadrupole couplings: pairs of H in oxygen vacancies in amorphous In–Ga–Zn oxide (In:Ga:Zn = 1:3:2)", "what_changes": "the site", "about": "These values are gathered from the members' own records, and the series may have further members that aren't given here. A pair of members is compared in the methods that have both. The methods disagree on it if two put it in opposite orders, each by more than any stated margin, and it's otherwise too close to tell if one is within that margin. Signs are counted likewise. A percentage is null where the mean size is within the margin. Agreement between methods doesn't show that they're right.", "quantities": [{"quantity": "the size of ⁷¹Ga's C_Q at the nearest metal to an H on metal at charge 0, in MHz", "methods_and_checks": ["Plane-wave PAW DFT in VASP 6.6.1, with the potentials In_d, Ga_d_GW, Zn, O and H, at 450 eV, in a periodic amorphous cell of about 72 metal atoms, made self-consistent at the one k-point (¼, ¼, ¼). Each run begins with a rough one in PBEsol, which in a charged cell gives a BRMIX warning, as it starts from neutral atoms. Every run is a single point at a structure that r²SCAN relaxed in our DFT code, in a cell that a learned potential had quenched. A defect's structure is a minimum from a search about one site. It needn't be the lowest there, nor its charge the stable one. The cell has one defect for about 100 O, and a uniform background cancels any charge. Its O are matched to the perfect film's by the least movement, which also names any vacant site, and a distance from the defect is from the nearest of that site and its H. r²SCAN and LAK are meta-GGAs, and HSE06 is a screened hybrid. A quadrupole coupling, as NMR sees it, is C_Q = eQV_zz/h, where V_zz is the largest principal value in size of the electric field gradient at the nucleus, with the atoms at rest and no spin. η is that tensor's asymmetry, from 0 to 1, and near 1 the sign of C_Q means little. Q is 2.85783 for ²H, −25.58 for ¹⁷O, 772 for ¹¹⁵In, 107 for ⁷¹Ga and 122 for ⁶⁷Zn, in mb (Pyykkö, Mol. Phys. 116, 1328, 2018), the last good to 8%. The cores are frozen, so their polarisation is left out. The atoms described are any H, any hydroxyl's O, the nearest metal to any H on metal and, where electrons are trapped, the nearby metal or pair of metals whose spheres gain most s electrons in r²SCAN. Beside an H, those must also match the metals that hold the electrons in our DFT code. If that leaves no O or no metal, the most changed one is added, which is that within 4 Å whose 1s level the defect moves most, up or down. In, Ga and Zn count as bonded to O within 2.65, 2.35 and 2.5 Å, and to H within 2.45, 2.2 and 2.25, and H to O within 1.3. Against PySCF's r²SCAN with all electrons in 11 small molecules, the gradients at In, Ga and Zn were on average 10 to 12% too small with the usual potentials, and 2 to 4% with semicore ones, which free the next s and p shells. With either they were about 4% too small at O, and 3% too large at H. In four cells of amorphous InGaZnO₄, semicore potentials raised In's by 10%, Ga's by 9% and Zn's by 4%. No value here is corrected for that. In five defects' cells with the usual potentials, a cutoff of 600 eV or four k-points moved an element's in r²SCAN by under 1% on average. No larger cell was tried, and no second code has repeated a film. Against seven measured couplings of Zn, Ga and O in crystalline oxides and hydroxides, r²SCAN's median miss was 20%, which misses our bar of 15%, LAK's 20% and HSE06's 18%. r²SCAN's were 20 to 26% too small at three Ga, 43% at the one Zn, and up to 17% too large at three O. With semicore potentials, which we tried afterwards, its median miss was 18%. We found none at In or H, or in a film."], "members": [{"member": "cell 1, site 145, Ga 39 (3 O and 1 H)", "r²SCAN": 8.5, "LAK": 8.7, "HSE06": 8.7}, {"member": "cell 1, site 145, Ga 43 (3 O and 1 H)", "r²SCAN": 19.4, "LAK": 19.5, "HSE06": 19.8}, {"member": "cell 2, site 85, Ga 14 (3 O and 1 H)", "r²SCAN": 17.8, "LAK": 17.9, "HSE06": 18.1}, {"member": "cell 3, site 142, Ga 28 (3 O and 1 H)", "note": "Its form leaves a lasting rearrangement of the film. Its form relaxes to another structure in HSE06.", "r²SCAN": 12.6, "LAK": 12.5, "HSE06": 12.9}, {"member": "cell 4, site 145, Ga 46 (4 O and 2 H)", "r²SCAN": 8.0, "LAK": 8.1, "HSE06": 8.5}, {"member": "cell 5, site 78, Ga 28 (3 O and 1 H)", "r²SCAN": 28.4, "LAK": 28.3, "HSE06": 28.9}, {"member": "cell 6, site 122, Ga 21 (4 O and 1 H)", "r²SCAN": 16.6, "LAK": 17.0, "HSE06": 17.2}, {"member": "cell 6, site 122, Ga 34 (3 O and 1 H)", "r²SCAN": 22.6, "LAK": 22.6, "HSE06": 23.2}, {"member": "cell 7, site 104, Ga 32 (3 O and 1 H)", "r²SCAN": 24.8, "LAK": 24.7, "HSE06": 25.2}, {"member": "cell 7, site 104, Ga 37 (4 O and 1 H)", "r²SCAN": 26.3, "LAK": 26.5, "HSE06": 26.9}], "agreement": {"margin": 0.2, "all methods": {"on_each_member's_sign": {"agree": 10, "disagree": 0}, "on_each_pair's_order": {"agree": 44, "disagree": 0, "too_close_to_tell": 1}}, "LAK against r²SCAN": {"on_each_member's_sign": {"agree": 10, "disagree": 0}, "on_each_pair's_order": {"agree": 45, "disagree": 0}, "mean_difference": 0.08, "mean_absolute_difference_as_percent_of_the_mean_size": 0.8, "mean_absolute_difference_in_changes_between_members_as_percent_of_their_mean_size": 2.2}, "HSE06 against r²SCAN": {"on_each_member's_sign": {"agree": 10, "disagree": 0}, "on_each_pair's_order": {"agree": 44, "disagree": 0, "too_close_to_tell": 1}, "mean_difference": 0.44, "mean_absolute_difference_as_percent_of_the_mean_size": 2.4, "mean_absolute_difference_in_changes_between_members_as_percent_of_their_mean_size": 2.0}}}, {"quantity": "the size of ⁷¹Ga's C_Q at the nearest metal to an H on metal at charge +2, in MHz", "methods_and_checks": ["Plane-wave PAW DFT in VASP 6.6.1, with the potentials In_d, Ga_d_GW, Zn, O and H, at 450 eV, in a periodic amorphous cell of about 72 metal atoms, made self-consistent at the one k-point (¼, ¼, ¼). Each run begins with a rough one in PBEsol, which in a charged cell gives a BRMIX warning, as it starts from neutral atoms. Every run is a single point at a structure that r²SCAN relaxed in our DFT code, in a cell that a learned potential had quenched. A defect's structure is a minimum from a search about one site. It needn't be the lowest there, nor its charge the stable one. The cell has one defect for about 100 O, and a uniform background cancels any charge. Its O are matched to the perfect film's by the least movement, which also names any vacant site, and a distance from the defect is from the nearest of that site and its H. r²SCAN and LAK are meta-GGAs, and HSE06 is a screened hybrid. A quadrupole coupling, as NMR sees it, is C_Q = eQV_zz/h, where V_zz is the largest principal value in size of the electric field gradient at the nucleus, with the atoms at rest and no spin. η is that tensor's asymmetry, from 0 to 1, and near 1 the sign of C_Q means little. Q is 2.85783 for ²H, −25.58 for ¹⁷O, 772 for ¹¹⁵In, 107 for ⁷¹Ga and 122 for ⁶⁷Zn, in mb (Pyykkö, Mol. Phys. 116, 1328, 2018), the last good to 8%. The cores are frozen, so their polarisation is left out. The atoms described are any H, any hydroxyl's O, the nearest metal to any H on metal and, where electrons are trapped, the nearby metal or pair of metals whose spheres gain most s electrons in r²SCAN. Beside an H, those must also match the metals that hold the electrons in our DFT code. If that leaves no O or no metal, the most changed one is added, which is that within 4 Å whose 1s level the defect moves most, up or down. In, Ga and Zn count as bonded to O within 2.65, 2.35 and 2.5 Å, and to H within 2.45, 2.2 and 2.25, and H to O within 1.3. Against PySCF's r²SCAN with all electrons in 11 small molecules, the gradients at In, Ga and Zn were on average 10 to 12% too small with the usual potentials, and 2 to 4% with semicore ones, which free the next s and p shells. With either they were about 4% too small at O, and 3% too large at H. In four cells of amorphous InGaZnO₄, semicore potentials raised In's by 10%, Ga's by 9% and Zn's by 4%. No value here is corrected for that. In five defects' cells with the usual potentials, a cutoff of 600 eV or four k-points moved an element's in r²SCAN by under 1% on average. No larger cell was tried, and no second code has repeated a film. Against seven measured couplings of Zn, Ga and O in crystalline oxides and hydroxides, r²SCAN's median miss was 20%, which misses our bar of 15%, LAK's 20% and HSE06's 18%. r²SCAN's were 20 to 26% too small at three Ga, 43% at the one Zn, and up to 17% too large at three O. With semicore potentials, which we tried afterwards, its median miss was 18%. We found none at In or H, or in a film."], "members": [{"member": "cell 1, site 145, Ga 39 (3 O and 1 H)", "r²SCAN": 12.2, "LAK": 11.9, "HSE06": 12.3}, {"member": "cell 2, site 85, Ga 14 (3 O and 1 H)", "note": "Its form leaves a lasting rearrangement of the film.", "r²SCAN": 10.5, "LAK": 10.4, "HSE06": 10.5}, {"member": "cell 3, site 142, Ga 28 (3 O and 1 H)", "r²SCAN": 16.3, "LAK": 16.2, "HSE06": 17.2}, {"member": "cell 4, site 145, Ga 46 (4 O and 1 H)", "r²SCAN": 7.3, "LAK": 7.3, "HSE06": 7.9}, {"member": "cell 5, site 78, Ga 28 (3 O and 1 H)", "r²SCAN": 19.5, "LAK": 19.4, "HSE06": 20.0}, {"member": "cell 6, site 122, Ga 34 (3 O and 1 H)", "r²SCAN": 26.7, "LAK": 26.9, "HSE06": 27.7}, {"member": "cell 7, site 104, Ga 37 (3 O and 1 H)", "r²SCAN": 13.8, "LAK": 13.9, "HSE06": 14.6}], "agreement": {"margin": 0.2, "all methods": {"on_each_member's_sign": {"agree": 7, "disagree": 0}, "on_each_pair's_order": {"agree": 21, "disagree": 0}}, "LAK against r²SCAN": {"on_each_member's_sign": {"agree": 7, "disagree": 0}, "on_each_pair's_order": {"agree": 21, "disagree": 0}, "mean_difference": -0.0429, "mean_absolute_difference_as_percent_of_the_mean_size": 0.8, "mean_absolute_difference_in_changes_between_members_as_percent_of_their_mean_size": 2.5}, "HSE06 against r²SCAN": {"on_each_member's_sign": {"agree": 7, "disagree": 0}, "on_each_pair's_order": {"agree": 21, "disagree": 0}, "mean_difference": 0.557, "mean_absolute_difference_as_percent_of_the_mean_size": 3.7, "mean_absolute_difference_in_changes_between_members_as_percent_of_their_mean_size": 6.1}}}, {"quantity": "the size of ²H's C_Q at an H on metal at charge 0, in MHz", "methods_and_checks": ["Plane-wave PAW DFT in VASP 6.6.1, with the potentials In_d, Ga_d_GW, Zn, O and H, at 450 eV, in a periodic amorphous cell of about 72 metal atoms, made self-consistent at the one k-point (¼, ¼, ¼). Each run begins with a rough one in PBEsol, which in a charged cell gives a BRMIX warning, as it starts from neutral atoms. Every run is a single point at a structure that r²SCAN relaxed in our DFT code, in a cell that a learned potential had quenched. A defect's structure is a minimum from a search about one site. It needn't be the lowest there, nor its charge the stable one. The cell has one defect for about 100 O, and a uniform background cancels any charge. Its O are matched to the perfect film's by the least movement, which also names any vacant site, and a distance from the defect is from the nearest of that site and its H. r²SCAN and LAK are meta-GGAs, and HSE06 is a screened hybrid. A quadrupole coupling, as NMR sees it, is C_Q = eQV_zz/h, where V_zz is the largest principal value in size of the electric field gradient at the nucleus, with the atoms at rest and no spin. η is that tensor's asymmetry, from 0 to 1, and near 1 the sign of C_Q means little. Q is 2.85783 for ²H, −25.58 for ¹⁷O, 772 for ¹¹⁵In, 107 for ⁷¹Ga and 122 for ⁶⁷Zn, in mb (Pyykkö, Mol. Phys. 116, 1328, 2018), the last good to 8%. The cores are frozen, so their polarisation is left out. The atoms described are any H, any hydroxyl's O, the nearest metal to any H on metal and, where electrons are trapped, the nearby metal or pair of metals whose spheres gain most s electrons in r²SCAN. Beside an H, those must also match the metals that hold the electrons in our DFT code. If that leaves no O or no metal, the most changed one is added, which is that within 4 Å whose 1s level the defect moves most, up or down. In, Ga and Zn count as bonded to O within 2.65, 2.35 and 2.5 Å, and to H within 2.45, 2.2 and 2.25, and H to O within 1.3. Against PySCF's r²SCAN with all electrons in 11 small molecules, the gradients at In, Ga and Zn were on average 10 to 12% too small with the usual potentials, and 2 to 4% with semicore ones, which free the next s and p shells. With either they were about 4% too small at O, and 3% too large at H. In four cells of amorphous InGaZnO₄, semicore potentials raised In's by 10%, Ga's by 9% and Zn's by 4%. No value here is corrected for that. In five defects' cells with the usual potentials, a cutoff of 600 eV or four k-points moved an element's in r²SCAN by under 1% on average. No larger cell was tried, and no second code has repeated a film. Against seven measured couplings of Zn, Ga and O in crystalline oxides and hydroxides, r²SCAN's median miss was 20%, which misses our bar of 15%, LAK's 20% and HSE06's 18%. r²SCAN's were 20 to 26% too small at three Ga, 43% at the one Zn, and up to 17% too large at three O. With semicore potentials, which we tried afterwards, its median miss was 18%. We found none at In or H, or in a film."], "members": [{"member": "cell 1, site 145, H 167 (Ga)", "r²SCAN": 0.071, "LAK": 0.074, "HSE06": 0.072}, {"member": "cell 1, site 145, H 168 (GaZn)", "r²SCAN": 0.098, "LAK": 0.101, "HSE06": 0.102}, {"member": "cell 2, site 85, H 167 (GaZn2)", "r²SCAN": 0.061, "LAK": 0.064, "HSE06": 0.062}, {"member": "cell 2, site 85, H 168 (GaZn)", "r²SCAN": 0.092, "LAK": 0.095, "HSE06": 0.095}, {"member": "cell 3, site 142, H 167 (In2)", "note": "Its form leaves a lasting rearrangement of the film. Its form relaxes to another structure in HSE06.", "r²SCAN": 0.081, "LAK": 0.084, "HSE06": 0.083}, {"member": "cell 3, site 142, H 168 (InGa)", "note": "Its form leaves a lasting rearrangement of the film. Its form relaxes to another structure in HSE06.", "r²SCAN": 0.071, "LAK": 0.074, "HSE06": 0.073}, {"member": "cell 4, site 145, H 167 (In2Ga)", "r²SCAN": 0.076, "LAK": 0.079, "HSE06": 0.076}, {"member": "cell 4, site 145, H 168 (InGa)", "r²SCAN": 0.039, "LAK": 0.041, "HSE06": 0.041}, {"member": "cell 5, site 78, H 167 (GaZn)", "r²SCAN": 0.081, "LAK": 0.084, "HSE06": 0.081}, {"member": "cell 5, site 78, H 168 (InZn)", "r²SCAN": 0.056, "LAK": 0.058, "HSE06": 0.058}, {"member": "cell 6, site 122, H 167 (GaZn)", "r²SCAN": 0.074, "LAK": 0.076, "HSE06": 0.077}, {"member": "cell 6, site 122, H 168 (GaZn)", "r²SCAN": 0.087, "LAK": 0.09, "HSE06": 0.089}, {"member": "cell 7, site 104, H 167 (Ga)", "r²SCAN": 0.075, "LAK": 0.078, "HSE06": 0.076}, {"member": "cell 7, site 104, H 168 (GaZn)", "r²SCAN": 0.094, "LAK": 0.097, "HSE06": 0.097}, {"member": "cell 8, site 108, H 167 (GaZn)", "r²SCAN": 0.056, "LAK": 0.058, "HSE06": 0.058}, {"member": "cell 8, site 108, H 168 (Zn2)", "r²SCAN": 0.038, "LAK": 0.04, "HSE06": 0.04}], "agreement": {"margin": 0.002, "all methods": {"on_each_member's_sign": {"agree": 16, "disagree": 0}, "on_each_pair's_order": {"agree": 110, "disagree": 0, "too_close_to_tell": 10}}, "LAK against r²SCAN": {"on_each_member's_sign": {"agree": 16, "disagree": 0}, "on_each_pair's_order": {"agree": 110, "disagree": 0, "too_close_to_tell": 10}, "mean_difference": 0.00269, "mean_absolute_difference_as_percent_of_the_mean_size": 3.7, "mean_absolute_difference_in_changes_between_members_as_percent_of_their_mean_size": 2.2}, "HSE06 against r²SCAN": {"on_each_member's_sign": {"agree": 16, "disagree": 0}, "on_each_pair's_order": {"agree": 112, "disagree": 0, "too_close_to_tell": 8}, "mean_difference": 0.00188, "mean_absolute_difference_as_percent_of_the_mean_size": 2.6, "mean_absolute_difference_in_changes_between_members_as_percent_of_their_mean_size": 5.8}}}, {"quantity": "the size of ²H's C_Q at an H on metal at charge +2, in MHz", "methods_and_checks": ["Plane-wave PAW DFT in VASP 6.6.1, with the potentials In_d, Ga_d_GW, Zn, O and H, at 450 eV, in a periodic amorphous cell of about 72 metal atoms, made self-consistent at the one k-point (¼, ¼, ¼). Each run begins with a rough one in PBEsol, which in a charged cell gives a BRMIX warning, as it starts from neutral atoms. Every run is a single point at a structure that r²SCAN relaxed in our DFT code, in a cell that a learned potential had quenched. A defect's structure is a minimum from a search about one site. It needn't be the lowest there, nor its charge the stable one. The cell has one defect for about 100 O, and a uniform background cancels any charge. Its O are matched to the perfect film's by the least movement, which also names any vacant site, and a distance from the defect is from the nearest of that site and its H. r²SCAN and LAK are meta-GGAs, and HSE06 is a screened hybrid. A quadrupole coupling, as NMR sees it, is C_Q = eQV_zz/h, where V_zz is the largest principal value in size of the electric field gradient at the nucleus, with the atoms at rest and no spin. η is that tensor's asymmetry, from 0 to 1, and near 1 the sign of C_Q means little. Q is 2.85783 for ²H, −25.58 for ¹⁷O, 772 for ¹¹⁵In, 107 for ⁷¹Ga and 122 for ⁶⁷Zn, in mb (Pyykkö, Mol. Phys. 116, 1328, 2018), the last good to 8%. The cores are frozen, so their polarisation is left out. The atoms described are any H, any hydroxyl's O, the nearest metal to any H on metal and, where electrons are trapped, the nearby metal or pair of metals whose spheres gain most s electrons in r²SCAN. Beside an H, those must also match the metals that hold the electrons in our DFT code. If that leaves no O or no metal, the most changed one is added, which is that within 4 Å whose 1s level the defect moves most, up or down. In, Ga and Zn count as bonded to O within 2.65, 2.35 and 2.5 Å, and to H within 2.45, 2.2 and 2.25, and H to O within 1.3. Against PySCF's r²SCAN with all electrons in 11 small molecules, the gradients at In, Ga and Zn were on average 10 to 12% too small with the usual potentials, and 2 to 4% with semicore ones, which free the next s and p shells. With either they were about 4% too small at O, and 3% too large at H. In four cells of amorphous InGaZnO₄, semicore potentials raised In's by 10%, Ga's by 9% and Zn's by 4%. No value here is corrected for that. In five defects' cells with the usual potentials, a cutoff of 600 eV or four k-points moved an element's in r²SCAN by under 1% on average. No larger cell was tried, and no second code has repeated a film. Against seven measured couplings of Zn, Ga and O in crystalline oxides and hydroxides, r²SCAN's median miss was 20%, which misses our bar of 15%, LAK's 20% and HSE06's 18%. r²SCAN's were 20 to 26% too small at three Ga, 43% at the one Zn, and up to 17% too large at three O. With semicore potentials, which we tried afterwards, its median miss was 18%. We found none at In or H, or in a film."], "members": [{"member": "cell 1, site 145, H 167 (GaZn)", "r²SCAN": 0.104, "LAK": 0.108, "HSE06": 0.106}, {"member": "cell 2, site 85, H 167 (Ga)", "note": "Its form leaves a lasting rearrangement of the film.", "r²SCAN": 0.067, "LAK": 0.07, "HSE06": 0.068}, {"member": "cell 3, site 142, H 167 (InGa)", "r²SCAN": 0.062, "LAK": 0.064, "HSE06": 0.064}, {"member": "cell 4, site 145, H 167 (In2Ga)", "r²SCAN": 0.031, "LAK": 0.032, "HSE06": 0.033}, {"member": "cell 5, site 78, H 167 (GaZn)", "r²SCAN": 0.085, "LAK": 0.089, "HSE06": 0.086}, {"member": "cell 6, site 122, H 167 (GaZn2)", "r²SCAN": 0.081, "LAK": 0.084, "HSE06": 0.081}, {"member": "cell 7, site 104, H 167 (Ga2)", "r²SCAN": 0.059, "LAK": 0.062, "HSE06": 0.061}, {"member": "cell 8, site 108, H 167 (GaZn2)", "r²SCAN": 0.037, "LAK": 0.038, "HSE06": 0.039}], "agreement": {"margin": 0.002, "all methods": {"on_each_member's_sign": {"agree": 8, "disagree": 0}, "on_each_pair's_order": {"agree": 27, "disagree": 0, "too_close_to_tell": 1}}, "LAK against r²SCAN": {"on_each_member's_sign": {"agree": 8, "disagree": 0}, "on_each_pair's_order": {"agree": 27, "disagree": 0, "too_close_to_tell": 1}, "mean_difference": 0.00263, "mean_absolute_difference_as_percent_of_the_mean_size": 4.0, "mean_absolute_difference_in_changes_between_members_as_percent_of_their_mean_size": 4.7}, "HSE06 against r²SCAN": {"on_each_member's_sign": {"agree": 8, "disagree": 0}, "on_each_pair's_order": {"agree": 28, "disagree": 0}, "mean_difference": 0.0015, "mean_absolute_difference_as_percent_of_the_mean_size": 2.3, "mean_absolute_difference_in_changes_between_members_as_percent_of_their_mean_size": 2.7}}}, {"quantity": "the size of ²H's C_Q at a hydroxyl's H at charge +2, in MHz", "methods_and_checks": ["Plane-wave PAW DFT in VASP 6.6.1, with the potentials In_d, Ga_d_GW, Zn, O and H, at 450 eV, in a periodic amorphous cell of about 72 metal atoms, made self-consistent at the one k-point (¼, ¼, ¼). Each run begins with a rough one in PBEsol, which in a charged cell gives a BRMIX warning, as it starts from neutral atoms. Every run is a single point at a structure that r²SCAN relaxed in our DFT code, in a cell that a learned potential had quenched. A defect's structure is a minimum from a search about one site. It needn't be the lowest there, nor its charge the stable one. The cell has one defect for about 100 O, and a uniform background cancels any charge. Its O are matched to the perfect film's by the least movement, which also names any vacant site, and a distance from the defect is from the nearest of that site and its H. r²SCAN and LAK are meta-GGAs, and HSE06 is a screened hybrid. A quadrupole coupling, as NMR sees it, is C_Q = eQV_zz/h, where V_zz is the largest principal value in size of the electric field gradient at the nucleus, with the atoms at rest and no spin. η is that tensor's asymmetry, from 0 to 1, and near 1 the sign of C_Q means little. Q is 2.85783 for ²H, −25.58 for ¹⁷O, 772 for ¹¹⁵In, 107 for ⁷¹Ga and 122 for ⁶⁷Zn, in mb (Pyykkö, Mol. Phys. 116, 1328, 2018), the last good to 8%. The cores are frozen, so their polarisation is left out. The atoms described are any H, any hydroxyl's O, the nearest metal to any H on metal and, where electrons are trapped, the nearby metal or pair of metals whose spheres gain most s electrons in r²SCAN. Beside an H, those must also match the metals that hold the electrons in our DFT code. If that leaves no O or no metal, the most changed one is added, which is that within 4 Å whose 1s level the defect moves most, up or down. In, Ga and Zn count as bonded to O within 2.65, 2.35 and 2.5 Å, and to H within 2.45, 2.2 and 2.25, and H to O within 1.3. Against PySCF's r²SCAN with all electrons in 11 small molecules, the gradients at In, Ga and Zn were on average 10 to 12% too small with the usual potentials, and 2 to 4% with semicore ones, which free the next s and p shells. With either they were about 4% too small at O, and 3% too large at H. In four cells of amorphous InGaZnO₄, semicore potentials raised In's by 10%, Ga's by 9% and Zn's by 4%. No value here is corrected for that. In five defects' cells with the usual potentials, a cutoff of 600 eV or four k-points moved an element's in r²SCAN by under 1% on average. No larger cell was tried, and no second code has repeated a film. Against seven measured couplings of Zn, Ga and O in crystalline oxides and hydroxides, r²SCAN's median miss was 20%, which misses our bar of 15%, LAK's 20% and HSE06's 18%. r²SCAN's were 20 to 26% too small at three Ga, 43% at the one Zn, and up to 17% too large at three O. With semicore potentials, which we tried afterwards, its median miss was 18%. We found none at In or H, or in a film."], "members": [{"member": "cell 1, site 145, H 168 (InZn)", "r²SCAN": 0.234, "LAK": 0.233, "HSE06": 0.235}, {"member": "cell 2, site 85, H 168 (Ga2)", "note": "Its form leaves a lasting rearrangement of the film.", "r²SCAN": 0.224, "LAK": 0.222, "HSE06": 0.224}, {"member": "cell 3, site 142, H 168 (InGa2)", "r²SCAN": 0.285, "LAK": 0.285, "HSE06": 0.286}, {"member": "cell 4, site 145, H 168 (Ga2)", "r²SCAN": 0.202, "LAK": 0.2, "HSE06": 0.202}, {"member": "cell 5, site 78, H 168 (Ga2)", "r²SCAN": 0.285, "LAK": 0.285, "HSE06": 0.286}, {"member": "cell 6, site 122, H 168 (GaZn2)", "r²SCAN": 0.196, "LAK": 0.194, "HSE06": 0.196}, {"member": "cell 7, site 104, H 168 (GaZn)", "r²SCAN": 0.267, "LAK": 0.266, "HSE06": 0.268}, {"member": "cell 8, site 108, H 168 (GaZn)", "r²SCAN": 0.277, "LAK": 0.277, "HSE06": 0.279}], "agreement": {"margin": 0.002, "all methods": {"on_each_member's_sign": {"agree": 8, "disagree": 0}, "on_each_pair's_order": {"agree": 27, "disagree": 0, "too_close_to_tell": 1}}, "LAK against r²SCAN": {"on_each_member's_sign": {"agree": 8, "disagree": 0}, "on_each_pair's_order": {"agree": 27, "disagree": 0, "too_close_to_tell": 1}, "mean_difference": -0.001, "mean_absolute_difference_as_percent_of_the_mean_size": 0.4, "mean_absolute_difference_in_changes_between_members_as_percent_of_their_mean_size": 2.4}, "HSE06 against r²SCAN": {"on_each_member's_sign": {"agree": 8, "disagree": 0}, "on_each_pair's_order": {"agree": 27, "disagree": 0, "too_close_to_tell": 1}, "mean_difference": 0.00075, "mean_absolute_difference_as_percent_of_the_mean_size": 0.3, "mean_absolute_difference_in_changes_between_members_as_percent_of_their_mean_size": 1.8}}}, {"quantity": "the size of ¹⁷O's C_Q at a hydroxyl's O at charge +2, in MHz", "methods_and_checks": ["Plane-wave PAW DFT in VASP 6.6.1, with the potentials In_d, Ga_d_GW, Zn, O and H, at 450 eV, in a periodic amorphous cell of about 72 metal atoms, made self-consistent at the one k-point (¼, ¼, ¼). Each run begins with a rough one in PBEsol, which in a charged cell gives a BRMIX warning, as it starts from neutral atoms. Every run is a single point at a structure that r²SCAN relaxed in our DFT code, in a cell that a learned potential had quenched. A defect's structure is a minimum from a search about one site. It needn't be the lowest there, nor its charge the stable one. The cell has one defect for about 100 O, and a uniform background cancels any charge. Its O are matched to the perfect film's by the least movement, which also names any vacant site, and a distance from the defect is from the nearest of that site and its H. r²SCAN and LAK are meta-GGAs, and HSE06 is a screened hybrid. A quadrupole coupling, as NMR sees it, is C_Q = eQV_zz/h, where V_zz is the largest principal value in size of the electric field gradient at the nucleus, with the atoms at rest and no spin. η is that tensor's asymmetry, from 0 to 1, and near 1 the sign of C_Q means little. Q is 2.85783 for ²H, −25.58 for ¹⁷O, 772 for ¹¹⁵In, 107 for ⁷¹Ga and 122 for ⁶⁷Zn, in mb (Pyykkö, Mol. Phys. 116, 1328, 2018), the last good to 8%. The cores are frozen, so their polarisation is left out. The atoms described are any H, any hydroxyl's O, the nearest metal to any H on metal and, where electrons are trapped, the nearby metal or pair of metals whose spheres gain most s electrons in r²SCAN. Beside an H, those must also match the metals that hold the electrons in our DFT code. If that leaves no O or no metal, the most changed one is added, which is that within 4 Å whose 1s level the defect moves most, up or down. In, Ga and Zn count as bonded to O within 2.65, 2.35 and 2.5 Å, and to H within 2.45, 2.2 and 2.25, and H to O within 1.3. Against PySCF's r²SCAN with all electrons in 11 small molecules, the gradients at In, Ga and Zn were on average 10 to 12% too small with the usual potentials, and 2 to 4% with semicore ones, which free the next s and p shells. With either they were about 4% too small at O, and 3% too large at H. In four cells of amorphous InGaZnO₄, semicore potentials raised In's by 10%, Ga's by 9% and Zn's by 4%. No value here is corrected for that. In five defects' cells with the usual potentials, a cutoff of 600 eV or four k-points moved an element's in r²SCAN by under 1% on average. No larger cell was tried, and no second code has repeated a film. Against seven measured couplings of Zn, Ga and O in crystalline oxides and hydroxides, r²SCAN's median miss was 20%, which misses our bar of 15%, LAK's 20% and HSE06's 18%. r²SCAN's were 20 to 26% too small at three Ga, 43% at the one Zn, and up to 17% too large at three O. With semicore potentials, which we tried afterwards, its median miss was 18%. We found none at In or H, or in a film."], "members": [{"member": "cell 1, site 145, O 149 (InZn)", "r²SCAN": 5.94, "LAK": 6.09, "HSE06": 6.01}, {"member": "cell 2, site 85, O 101 (Ga2)", "note": "Its form leaves a lasting rearrangement of the film.", "r²SCAN": 7.78, "LAK": 7.6, "HSE06": 7.89}, {"member": "cell 3, site 142, O 125 (InGa2)", "r²SCAN": 6.41, "LAK": 6.61, "HSE06": 6.42}, {"member": "cell 4, site 145, O 113 (Ga2)", "r²SCAN": 6.34, "LAK": 6.16, "HSE06": 6.48}, {"member": "cell 5, site 78, O 135 (Ga2)", "r²SCAN": 7.61, "LAK": 7.47, "HSE06": 7.7}, {"member": "cell 6, site 122, O 112 (GaZn2)", "r²SCAN": 3.51, "LAK": 3.8, "HSE06": 3.54}, {"member": "cell 7, site 104, O 108 (GaZn)", "r²SCAN": 6.63, "LAK": 6.52, "HSE06": 6.72}, {"member": "cell 8, site 108, O 104 (GaZn)", "r²SCAN": 6.43, "LAK": 6.72, "HSE06": 6.45}], "agreement": {"margin": 0.02, "all methods": {"on_each_member's_sign": {"agree": 8, "disagree": 0}, "on_each_pair's_order": {"agree": 23, "disagree": 4, "too_close_to_tell": 1}}, "LAK against r²SCAN": {"on_each_member's_sign": {"agree": 8, "disagree": 0}, "on_each_pair's_order": {"agree": 25, "disagree": 2, "too_close_to_tell": 1}, "mean_difference": 0.04, "mean_absolute_difference_as_percent_of_the_mean_size": 3.0, "mean_absolute_difference_in_changes_between_members_as_percent_of_their_mean_size": 17.7}, "HSE06 against r²SCAN": {"on_each_member's_sign": {"agree": 8, "disagree": 0}, "on_each_pair's_order": {"agree": 25, "disagree": 2, "too_close_to_tell": 1}, "mean_difference": 0.07, "mean_absolute_difference_as_percent_of_the_mean_size": 1.1, "mean_absolute_difference_in_changes_between_members_as_percent_of_their_mean_size": 4.0}}}, {"quantity": "the size of ¹⁷O's C_Q at the most changed O within 4 Å at charge 0, in MHz", "methods_and_checks": ["Plane-wave PAW DFT in VASP 6.6.1, with the potentials In_d, Ga_d_GW, Zn, O and H, at 450 eV, in a periodic amorphous cell of about 72 metal atoms, made self-consistent at the one k-point (¼, ¼, ¼). Each run begins with a rough one in PBEsol, which in a charged cell gives a BRMIX warning, as it starts from neutral atoms. Every run is a single point at a structure that r²SCAN relaxed in our DFT code, in a cell that a learned potential had quenched. A defect's structure is a minimum from a search about one site. It needn't be the lowest there, nor its charge the stable one. The cell has one defect for about 100 O, and a uniform background cancels any charge. Its O are matched to the perfect film's by the least movement, which also names any vacant site, and a distance from the defect is from the nearest of that site and its H. r²SCAN and LAK are meta-GGAs, and HSE06 is a screened hybrid. A quadrupole coupling, as NMR sees it, is C_Q = eQV_zz/h, where V_zz is the largest principal value in size of the electric field gradient at the nucleus, with the atoms at rest and no spin. η is that tensor's asymmetry, from 0 to 1, and near 1 the sign of C_Q means little. Q is 2.85783 for ²H, −25.58 for ¹⁷O, 772 for ¹¹⁵In, 107 for ⁷¹Ga and 122 for ⁶⁷Zn, in mb (Pyykkö, Mol. Phys. 116, 1328, 2018), the last good to 8%. The cores are frozen, so their polarisation is left out. The atoms described are any H, any hydroxyl's O, the nearest metal to any H on metal and, where electrons are trapped, the nearby metal or pair of metals whose spheres gain most s electrons in r²SCAN. Beside an H, those must also match the metals that hold the electrons in our DFT code. If that leaves no O or no metal, the most changed one is added, which is that within 4 Å whose 1s level the defect moves most, up or down. In, Ga and Zn count as bonded to O within 2.65, 2.35 and 2.5 Å, and to H within 2.45, 2.2 and 2.25, and H to O within 1.3. Against PySCF's r²SCAN with all electrons in 11 small molecules, the gradients at In, Ga and Zn were on average 10 to 12% too small with the usual potentials, and 2 to 4% with semicore ones, which free the next s and p shells. With either they were about 4% too small at O, and 3% too large at H. In four cells of amorphous InGaZnO₄, semicore potentials raised In's by 10%, Ga's by 9% and Zn's by 4%. No value here is corrected for that. In five defects' cells with the usual potentials, a cutoff of 600 eV or four k-points moved an element's in r²SCAN by under 1% on average. No larger cell was tried, and no second code has repeated a film. Against seven measured couplings of Zn, Ga and O in crystalline oxides and hydroxides, r²SCAN's median miss was 20%, which misses our bar of 15%, LAK's 20% and HSE06's 18%. r²SCAN's were 20 to 26% too small at three Ga, 43% at the one Zn, and up to 17% too large at three O. With semicore potentials, which we tried afterwards, its median miss was 18%. We found none at In or H, or in a film."], "members": [{"member": "cell 1, site 145, O 86 (GaZn2)", "r²SCAN": 3.56, "LAK": 3.32, "HSE06": 3.7}, {"member": "cell 2, site 85, O 78 (InZn3)", "r²SCAN": 2.69, "LAK": 2.56, "HSE06": 2.78}, {"member": "cell 3, site 142, O 95 (InGaZn)", "note": "Its form leaves a lasting rearrangement of the film. Its form relaxes to another structure in HSE06.", "r²SCAN": 4.74, "LAK": 4.42, "HSE06": 4.89}, {"member": "cell 4, site 145, O 108 (InGa3)", "r²SCAN": 3.76, "LAK": 3.6, "HSE06": 3.84}, {"member": "cell 5, site 78, O 145 (InGaZn)", "r²SCAN": 5.46, "LAK": 5.15, "HSE06": 5.61}, {"member": "cell 6, site 122, O 137 (InGa2Zn)", "r²SCAN": 3.32, "LAK": 3.14, "HSE06": 3.42}, {"member": "cell 7, site 104, O 121 (Ga3)", "r²SCAN": 4.97, "LAK": 4.56, "HSE06": 5.2}, {"member": "cell 8, site 108, O 160 (GaZn2)", "r²SCAN": 5.24, "LAK": 4.89, "HSE06": 5.4}], "agreement": {"margin": 0.02, "all methods": {"on_each_member's_sign": {"agree": 8, "disagree": 0}, "on_each_pair's_order": {"agree": 28, "disagree": 0}}, "LAK against r²SCAN": {"on_each_member's_sign": {"agree": 8, "disagree": 0}, "on_each_pair's_order": {"agree": 28, "disagree": 0}, "mean_difference": -0.263, "mean_absolute_difference_as_percent_of_the_mean_size": 6.2, "mean_absolute_difference_in_changes_between_members_as_percent_of_their_mean_size": 9.9}, "HSE06 against r²SCAN": {"on_each_member's_sign": {"agree": 8, "disagree": 0}, "on_each_pair's_order": {"agree": 28, "disagree": 0}, "mean_difference": 0.138, "mean_absolute_difference_as_percent_of_the_mean_size": 3.3, "mean_absolute_difference_in_changes_between_members_as_percent_of_their_mean_size": 4.6}}}, {"quantity": "the size of ⁶⁷Zn's C_Q at the nearest metal to an H on metal at charge 0, in MHz", "methods_and_checks": ["Plane-wave PAW DFT in VASP 6.6.1, with the potentials In_d, Ga_d_GW, Zn, O and H, at 450 eV, in a periodic amorphous cell of about 72 metal atoms, made self-consistent at the one k-point (¼, ¼, ¼). Each run begins with a rough one in PBEsol, which in a charged cell gives a BRMIX warning, as it starts from neutral atoms. Every run is a single point at a structure that r²SCAN relaxed in our DFT code, in a cell that a learned potential had quenched. A defect's structure is a minimum from a search about one site. It needn't be the lowest there, nor its charge the stable one. The cell has one defect for about 100 O, and a uniform background cancels any charge. Its O are matched to the perfect film's by the least movement, which also names any vacant site, and a distance from the defect is from the nearest of that site and its H. r²SCAN and LAK are meta-GGAs, and HSE06 is a screened hybrid. A quadrupole coupling, as NMR sees it, is C_Q = eQV_zz/h, where V_zz is the largest principal value in size of the electric field gradient at the nucleus, with the atoms at rest and no spin. η is that tensor's asymmetry, from 0 to 1, and near 1 the sign of C_Q means little. Q is 2.85783 for ²H, −25.58 for ¹⁷O, 772 for ¹¹⁵In, 107 for ⁷¹Ga and 122 for ⁶⁷Zn, in mb (Pyykkö, Mol. Phys. 116, 1328, 2018), the last good to 8%. The cores are frozen, so their polarisation is left out. The atoms described are any H, any hydroxyl's O, the nearest metal to any H on metal and, where electrons are trapped, the nearby metal or pair of metals whose spheres gain most s electrons in r²SCAN. Beside an H, those must also match the metals that hold the electrons in our DFT code. If that leaves no O or no metal, the most changed one is added, which is that within 4 Å whose 1s level the defect moves most, up or down. In, Ga and Zn count as bonded to O within 2.65, 2.35 and 2.5 Å, and to H within 2.45, 2.2 and 2.25, and H to O within 1.3. Against PySCF's r²SCAN with all electrons in 11 small molecules, the gradients at In, Ga and Zn were on average 10 to 12% too small with the usual potentials, and 2 to 4% with semicore ones, which free the next s and p shells. With either they were about 4% too small at O, and 3% too large at H. In four cells of amorphous InGaZnO₄, semicore potentials raised In's by 10%, Ga's by 9% and Zn's by 4%. No value here is corrected for that. In five defects' cells with the usual potentials, a cutoff of 600 eV or four k-points moved an element's in r²SCAN by under 1% on average. No larger cell was tried, and no second code has repeated a film. Against seven measured couplings of Zn, Ga and O in crystalline oxides and hydroxides, r²SCAN's median miss was 20%, which misses our bar of 15%, LAK's 20% and HSE06's 18%. r²SCAN's were 20 to 26% too small at three Ga, 43% at the one Zn, and up to 17% too large at three O. With semicore potentials, which we tried afterwards, its median miss was 18%. We found none at In or H, or in a film."], "members": [{"member": "cell 2, site 85, Zn 69 (3 O and 1 H)", "r²SCAN": 38.1, "LAK": 38.8, "HSE06": 38.9}, {"member": "cell 5, site 78, Zn 61 (3 O and 2 H)", "r²SCAN": 9.5, "LAK": 9.7, "HSE06": 9.6}, {"member": "cell 8, site 108, Zn 60 (3 O and 1 H)", "r²SCAN": 21.8, "LAK": 22.2, "HSE06": 22.6}, {"member": "cell 8, site 108, Zn 71 (3 O and 1 H)", "r²SCAN": 12.4, "LAK": 12.5, "HSE06": 12.7}], "agreement": {"margin": 0.2, "all methods": {"on_each_member's_sign": {"agree": 4, "disagree": 0}, "on_each_pair's_order": {"agree": 6, "disagree": 0}}, "LAK against r²SCAN": {"on_each_member's_sign": {"agree": 4, "disagree": 0}, "on_each_pair's_order": {"agree": 6, "disagree": 0}, "mean_difference": 0.35, "mean_absolute_difference_as_percent_of_the_mean_size": 1.7, "mean_absolute_difference_in_changes_between_members_as_percent_of_their_mean_size": 2.1}, "HSE06 against r²SCAN": {"on_each_member's_sign": {"agree": 4, "disagree": 0}, "on_each_pair's_order": {"agree": 6, "disagree": 0}, "mean_difference": 0.5, "mean_absolute_difference_as_percent_of_the_mean_size": 2.4, "mean_absolute_difference_in_changes_between_members_as_percent_of_their_mean_size": 2.7}}}, {"quantity": "the size of ¹¹⁵In's C_Q at the nearest metal to an H on metal at charge 0, in MHz", "methods_and_checks": ["Plane-wave PAW DFT in VASP 6.6.1, with the potentials In_d, Ga_d_GW, Zn, O and H, at 450 eV, in a periodic amorphous cell of about 72 metal atoms, made self-consistent at the one k-point (¼, ¼, ¼). Each run begins with a rough one in PBEsol, which in a charged cell gives a BRMIX warning, as it starts from neutral atoms. Every run is a single point at a structure that r²SCAN relaxed in our DFT code, in a cell that a learned potential had quenched. A defect's structure is a minimum from a search about one site. It needn't be the lowest there, nor its charge the stable one. The cell has one defect for about 100 O, and a uniform background cancels any charge. Its O are matched to the perfect film's by the least movement, which also names any vacant site, and a distance from the defect is from the nearest of that site and its H. r²SCAN and LAK are meta-GGAs, and HSE06 is a screened hybrid. A quadrupole coupling, as NMR sees it, is C_Q = eQV_zz/h, where V_zz is the largest principal value in size of the electric field gradient at the nucleus, with the atoms at rest and no spin. η is that tensor's asymmetry, from 0 to 1, and near 1 the sign of C_Q means little. Q is 2.85783 for ²H, −25.58 for ¹⁷O, 772 for ¹¹⁵In, 107 for ⁷¹Ga and 122 for ⁶⁷Zn, in mb (Pyykkö, Mol. Phys. 116, 1328, 2018), the last good to 8%. The cores are frozen, so their polarisation is left out. The atoms described are any H, any hydroxyl's O, the nearest metal to any H on metal and, where electrons are trapped, the nearby metal or pair of metals whose spheres gain most s electrons in r²SCAN. Beside an H, those must also match the metals that hold the electrons in our DFT code. If that leaves no O or no metal, the most changed one is added, which is that within 4 Å whose 1s level the defect moves most, up or down. In, Ga and Zn count as bonded to O within 2.65, 2.35 and 2.5 Å, and to H within 2.45, 2.2 and 2.25, and H to O within 1.3. Against PySCF's r²SCAN with all electrons in 11 small molecules, the gradients at In, Ga and Zn were on average 10 to 12% too small with the usual potentials, and 2 to 4% with semicore ones, which free the next s and p shells. With either they were about 4% too small at O, and 3% too large at H. In four cells of amorphous InGaZnO₄, semicore potentials raised In's by 10%, Ga's by 9% and Zn's by 4%. No value here is corrected for that. In five defects' cells with the usual potentials, a cutoff of 600 eV or four k-points moved an element's in r²SCAN by under 1% on average. No larger cell was tried, and no second code has repeated a film. Against seven measured couplings of Zn, Ga and O in crystalline oxides and hydroxides, r²SCAN's median miss was 20%, which misses our bar of 15%, LAK's 20% and HSE06's 18%. r²SCAN's were 20 to 26% too small at three Ga, 43% at the one Zn, and up to 17% too large at three O. With semicore potentials, which we tried afterwards, its median miss was 18%. We found none at In or H, or in a film."], "members": [{"member": "cell 3, site 142, In 9 (3 O and 2 H)", "note": "Its form leaves a lasting rearrangement of the film. Its form relaxes to another structure in HSE06.", "r²SCAN": 181.0, "LAK": 181.0, "HSE06": 189.0}, {"member": "cell 4, site 145, In 1 (4 O and 1 H)", "r²SCAN": 476.0, "LAK": 469.0, "HSE06": 498.0}], "agreement": {"margin": 2.0, "all methods": {"on_each_member's_sign": {"agree": 2, "disagree": 0}, "on_each_pair's_order": {"agree": 1, "disagree": 0}}, "LAK against r²SCAN": {"on_each_member's_sign": {"agree": 2, "disagree": 0}, "on_each_pair's_order": {"agree": 1, "disagree": 0}, "mean_difference": -3.5, "mean_absolute_difference_as_percent_of_the_mean_size": 1.1, "mean_absolute_difference_in_changes_between_members_as_percent_of_their_mean_size": 2.4}, "HSE06 against r²SCAN": {"on_each_member's_sign": {"agree": 2, "disagree": 0}, "on_each_pair's_order": {"agree": 1, "disagree": 0}, "mean_difference": 15.0, "mean_absolute_difference_as_percent_of_the_mean_size": 4.6, "mean_absolute_difference_in_changes_between_members_as_percent_of_their_mean_size": 4.7}}}]}